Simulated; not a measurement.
{"formula": "C20H14N4O4", "space_group": "P-1", "property": "band gap under pressure", "method": {"name": "r²SCAN+rVV10, from cells of slightly less and more volume with the shape and atoms relaxed, at 0 K", "program": "dft", "known_error": "In our tests of r²SCAN on nine mostly stiff crystals without moments, the gap's dE/d ln V was on average 1.0 eV from the measured one and its dE/dP 7 meV per GPa, though a soft crystal's error per GPa can be many times that."}, "notes": ["Its molecules, chains or layers are only weakly bound to one another, so the modulus, and any slope per GPa, is rough."], "caution": "Some of these results are doubtful; see the notes after them.", "structure": {"cell": {"a": 6.827, "b": 7.191, "c": 8.811, "alpha": 73.18, "beta": 83.56, "gamma": 90.08}, "sites": [["C", "2i", 0.0297, 0.4008, 0.3842], ["C", "2i", 0.1434, 0.4983, 0.6009], ["C", "2i", 0.1404, 0.1475, 0.2898], ["C", "2i", 0.1739, 0.4014, 0.486], ["C", "2i", 0.1896, 0.1622, 0.0021], ["C", "2i", 0.1919, 0.0576, 0.1632], ["C", "2i", 0.2454, 0.0742, 0.8849], ["C", "2i", 0.2485, 0.864, 0.2045], ["C", "2i", 0.302, 0.8818, 0.9295], ["C", "2i", 0.3024, 0.7735, 0.088], ["H", "2i", 0.1466, 0.3124, 0.9714], ["H", "2i", 0.1767, 0.0667, 0.409], ["H", "2i", 0.2551, 0.5026, 0.6783], ["H", "2i", 0.2475, 0.1512, 0.7598], ["H", "2i", 0.2512, 0.7852, 0.3294], ["H", "2i", 0.3118, 0.3301, 0.4704], ["H", "2i", 0.3477, 0.6245, 0.1172], ["O", "2i", 0.3805, 0.894, 0.6645], ["O", "2i", 0.4198, 0.6238, 0.8451], ["N", "2i", 0.0571, 0.3114, 0.2633], ["N", "2i", 0.3707, 0.7938, 0.8044]], "relaxed_in": "r²SCAN+rVV10", "starting_structure": "a measured one from the Crystallography Open Database"}, "values": {"gap_slope_with_pressure_meV_per_GPa": -57.8, "gap_slope_with_log_volume_eV": 0.71, "least_direct_gap_slope_with_log_volume_eV": 0.53, "hydrostatic_bulk_modulus_GPa": 12.3}, "ground_state": {"method": "r²SCAN+rVV10", "program": "dft", "energy_above_hull_meV_per_atom": 394, "band_gap_eV": 1.54, "magnetic_order": "none"}, "notes_on_the_results": {"notes": ["With 2% less and more volume (steps of 0.02 in ln V), and the shape and atoms relaxed, the pressure changes by +0.27 and −0.22 GPa, which is a bulk modulus of 12.3 GPa. Each 1% of volume changes a by 0.54%, b by 0.08% and c by 0.29%, and the angles too.", "The r²SCAN+rVV10 gap changes by −15 meV when squeezed and by +14 meV when stretched, so dE/d ln V is 0.71 eV and dE/dP is −57.8 meV per GPa.", "The least direct gap changes by −11 meV when squeezed and by +10 meV when stretched, so its dE/d ln V is 0.53 eV and its dE/dP is −43.2 meV per GPa.", "A slope of under 1 eV in the volume is within the method's error, so even its sign is unsure.", "The remaining notes are on the crystal's structure and ground state.", "In our tests on crystals of molecules, so narrow a gap in r²SCAN+rVV10 was typically 25 to 40% narrower than HSE06's, which may itself be too narrow."]}, "run_times": {"this_property": ["r²SCAN+rVV10 relaxation in a fixed cell, 11 runs (42 atoms, 120 k-points): from 23 s (4 steps) to 2.5 min (8 steps) on 16 vCPUs, summing to 14 min.", "r²SCAN+rVV10 single point with band energies, 3 runs (42 atoms, 24 k-points, bands at 56 k-points): 10 to 24 s each on 16 vCPUs, summing to 56 s.", "Together these used 4.1 vCPU-hours."]}}